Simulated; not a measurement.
{"formula": "Sr2Rh3Sn4", "space_group": "Fmmm", "property": "Bader charges", "method": {"name": "r²SCAN, with Bader's analysis of the density", "program": "our DFT code", "known_error": "In our tests on over 100 crystals, our DFT code's and VASP's mean charges of an element differed by 0.01 e in the median, and by about 0.3 e at most, in perchlorates, where our DFT code's match a calculation with all the electrons."}, "notes": ["A Bader charge is not an oxidation state: in a salt it's usually smaller, and in an alloy it also counts how the atoms share the space.", "Our own script averages the atoms' charges, and gives any maximum of the density on a bond between two like atoms of a non-metal or metalloid to those atoms.", "Electrons between the atoms, as in an electride, count as an atom's unless the density has a maximum there.", "The values leave out spin–orbit coupling."], "values": {"mean_charges_e": {"Sr": 1.36, "Rh": -0.84, "Sn": -0.05}, "mean_basin_volumes_Å3": {"Sr": 19.0, "Rh": 21.4, "Sn": 26.8}}, "structure": {"cell": {"a": 5.947, "b": 10.375, "c": 13.569}, "sites": [["Sr", "8i", 0, 0, 0.3757], ["Rh", "4a", 0, 0, 0], ["Rh", "8e", 0.25, 0.25, 0], ["Sn", "16m", 0, 0.1708, 0.1497]], "relaxed_in": "r²SCAN", "starting_structure": "a calculated one from the Alexandria database"}, "ground_state": {"method": "r²SCAN", "program": "our DFT code", "energy_above_hull_meV_per_atom": 116, "magnetic_order": "none"}, "run_times": {"this_property": ["Our DFT code, r²SCAN single point with Bader charges (9 atoms, 480 k-points): 52 s on 4 vCPUs (Intel Xeon)."]}}